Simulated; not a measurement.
{"formula": "YAu4Sn", "space_group": "P6/mmm", "property": "Bader charges", "method": {"name": "r²SCAN, with Bader's analysis of the density", "program": "our DFT code", "known_error": "In our tests on over 100 crystals, our DFT code's and VASP's mean charges of an element differed by 0.01 e in the median, and by about 0.3 e at most, in perchlorates, where our DFT code's match a calculation with all the electrons."}, "notes": ["A Bader charge is not an oxidation state: in a salt it's usually smaller, and in an alloy it also counts how the atoms share the space.", "Our own script averages the atoms' charges, and gives any maximum of the density on a bond between two like atoms of a non-metal or metalloid to those atoms.", "Electrons between the atoms, as in an electride, count as an atom's unless the density has a maximum there.", "The values leave out spin–orbit coupling."], "values": {"mean_charges_e": {"Y": 1.84, "Au": -0.56, "Sn": 0.4}, "mean_basin_volumes_Å3": {"Y": 14.6, "Au": 22.1, "Sn": 21.2}}, "structure": {"cell": {"a": 4.763, "c": 6.334}, "sites": [["Y", "1a", 0, 0, 0], ["Au", "4h", "1/3", "2/3", 0.2471], ["Sn", "1b", 0, 0, 0.5]], "relaxed_in": "r²SCAN", "starting_structure": "a calculated one from the Alexandria database"}, "ground_state": {"method": "r²SCAN", "program": "our DFT code", "energy_above_hull_meV_per_atom": 81, "magnetic_order": "none"}, "repeats": [{"of": "Bader's analysis", "report": ["The program critic2 divided VASP's r²SCAN density of our DFT code's structure among the atoms by Bader's method.", "Bader charges, in e, as each element's mean: Y +1.83, Au −0.56 and Sn +0.39."]}], "run_times": {"this_property": ["Our DFT code, r²SCAN single point with Bader charges (6 atoms, 968 k-points): 14 s on 4 vCPUs (AMD EPYC)."]}}